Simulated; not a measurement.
{"formula": "CuAlSnSe4", "space_group": "I-4", "property": "piezoelectric response", "method": {"name": "r²SCAN+rVV10, from the Berry phases and stresses of strained cells, the Born charges and the vibrations at Γ, at 0 K, with the response to a field in r²SCAN", "program": "dft", "known_error": "In our tests of r²SCAN on three crystals like wurtzite, d₃₃ was 2 to 20% from the measured one, and a soft crystal's coefficients, or those whose electrons' and atoms' parts largely cancel, can be much further off."}, "notes": ["The coefficients are the independent ones of one domain, in Voigt's notation, with x along a and y in the plane of a and b. e is for a held strain, and d for a free crystal. Both change sign in the inverted crystal.", "The values leave out spin–orbit coupling.", "The remaining notes are on the crystal's structure and ground state.", "r²SCAN+rVV10 puts Cu's and Ag's filled d levels too high, so such a compound's gap is typically 0.6 to 1.1 eV too narrow, and can close."], "structure": {"cell": {"a": 5.561, "c": 11.12}, "sites": [["Cu", "2a", 0, 0, 0], ["Al", "2b", 0, 0, 0.5], ["Sn", "2c", 0, 0.5, 0.25], ["Se", "8g", 0.2257, 0.2719, 0.6244]], "relaxed_in": "r²SCAN+rVV10", "starting_structure": "a calculated one from the Materials Project"}, "values": {"largest_longitudinal_e_C_per_m2": 0.19, "largest_longitudinal_d_pC_per_N": 3.0, "largest_shear_d_pC_per_N": 5.3, "size_of_hydrostatic_d_pC_per_N": 0.0, "largest_longitudinal_g_mV_m_per_N": 32.2, "largest_thickness_coupling_k2_percent": 0.5, "largest_shear_thickness_coupling_k2_percent": 1.0, "largest_clamped_film_e31f_C_per_m2": 0.17, "largest_harvesting_figure_GPa": 0.34, "e_C_per_m2": {"e14": 0.14, "e15": 0.09, "e31": 0.05, "e36": 0.15}, "d_pC_per_N": {"d14": 4.4, "d15": 2.8, "d31": 1.4, "d36": 4.4}, "elastic_constants_GPa": {"C11": 60.7, "C12": 30.8, "C13": 33.8, "C33": 65.3, "C44": 32.5, "C66": 34.1, "C16": 0.7}}, "ground_state": {"method": "r²SCAN+rVV10", "program": "dft", "energy_above_hull_meV_per_atom": 11, "magnetic_order": "none"}, "notes_on_the_results": {"notes": ["The longitudinal e is largest in size along (x, y, z) = (0.70, 0.42, 0.58), at +0.19 C/m². Of that, −0.43 comes from the electrons with the atoms held, and +0.62 from the atoms' shifts.", "A plate's most nearly longitudinal thickness vibration has a coupling k² of up to 0.5%, with the plate's normal along (x, y, z) = (0.74, 0.39, 0.54). Along it, the static permittivity with the cell held is 10.5, and the stiffness against stretching is 84 GPa. A shear thickness vibration's k² is up to 1.0%, with the normal along (x, y, z) = (0.87, 0.48, 0.00). Its motion is along (x, y, z) = (0.00, 0.00, 1.00), with an e of 0.17 C/m² in size and a stiffness at zero field of 32.5 GPa. The static permittivity along that normal is 10.0.", "In a film that its substrate holds in the plane, the transverse coefficient e₃₁,f, which is the charge on its faces for a stretch in the plane, is up to 0.17 C/m² in size, with the film's normal along (x, y, z) = (0.23, 0.97, 0.09). With that normal, e₃₁,f is +0.17 C/m² for a stretch along (x, y, z) = (0.68, −0.23, 0.70), against −0.16 for one across that. Of the +0.17, −0.32 comes from the electrons with the atoms held, and +0.49 from the atoms' shifts. The harvesting figure e₃₁,f²/ε is up to 0.34 GPa, with the normal along (x, y, z) = (0.23, 0.97, 0.09), where the film's relative permittivity is 10.0.", "In size, the largest longitudinal d is 3.0 pC/N, along (x, y, z) = (0.72, 0.39, 0.58). The largest voltage coefficient g of a plate with electrodes on its faces, which is d over the free crystal's permittivity, both along its normal, is 32.2 mV m/N, along (x, y, z) = (0.73, 0.40, 0.56). The largest shear coefficient of any cut is 5.3 pC/N in size, with the field along (x, y, z) = (0.28, 0.96, 0.00), and the shear in the plane normal to the field. The crystal isn't polar, so an equal pressure on all sides gives no polarisation."]}, "run_times": {"this_property": ["r²SCAN+rVV10 finite-difference Γ-point phonons with their ground state (7 atoms, 128 k-points): 33 s on 16 vCPUs (AMD EPYC).", "r²SCAN DFPT permittivity and Born charges with their ground state (7 atoms, 128 k-points, 432-point k-mesh for the density and further k-points of its own for the field's response): 56 s on 16 vCPUs (AMD EPYC).", "r²SCAN+rVV10 single point with Berry-phase polarisation (7 atoms, 8×8×8 k-mesh): 19 s on 4 vCPUs (AMD EPYC).", "r²SCAN+rVV10 single point with Berry-phase polarisation, 4 runs (7 atoms, 8×8×8 k-mesh): 14 to 28 s each on 16 vCPUs (AMD EPYC), summing to 79 s.", "Together these used 46 vCPU-minutes."]}}